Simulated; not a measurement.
{"what": "Modifying a surface, as before an etch: Se replaced by S, on a monolayer of WSe₂", "coverage": "1 exchange in the cell, which is 0.7 per nm², or 1/16 for each (1×1) cell of the unreconstructed face", "series": "The coverage changes, through 1, 4, 8, 12 and 16 in the cell.", "method": "Plane-wave PAW DFT in our DFT code, with a smooth cutoff centred on 570 eV, a Γ-centred 3×3 mesh, a dipole correction, and Gaussian smearing of 0.02 eV, extrapolated to zero. Slabs and gases were relaxed in r²SCAN+rVV10. RPBE, rev-vdW-DF2 and HSE06 are single points on the r²SCAN+rVV10 structures and lattice, and of those only rev-vdW-DF2 has dispersion. The cell keeps the untreated lattice, so a modified layer can be strained. Energies have no zero-point, thermal or spin–orbit terms, and none is a barrier. Each slab's energy had a search for lower electronic states, spin-polarised ones included (a lighter one in HSE06). Each gas is the lowest of a few shapes, in each functional's own lowest spin, which needn't be the measured ground state.", "starting_surface": "W₁₆Se₃₂, over 150.9 Å². The sheet has the bulk crystal's lattice, and its lowest plane of atoms is held.", "search": "Basin hopping with short anneals, on the learned potential PET-MAD-S (1.6), which has no spin, tried 4,857 structures, with the added atoms on the surface, in its bonds and beneath it. The lowest structures on like materials were also tried here, first on a learned potential. The surface's own atoms could move, but none was added or lost beyond the exchange, which fixes only the net composition. A structure didn't count if a molecule had come off, if two like added atoms had bonded, if one lay among the held atoms, or if it stood over 6 Å above the starting top. DFT calculated 1 of them and relaxed 1, with PET-MAD-S choosing the optimiser's steps. The lowest in this cell needn't be the real surface's form, nor one that it can reach.", "known_errors": "This surface's values haven't been checked against measurements. On elemental metals, r²SCAN+rVV10 overbound 14 measured adatoms by a mean 12% of their bonds (0.41 eV), and RPBE erred by 5%. Against nine measured enthalpies of reactions among main-group gases, the bare electronic energies were off by a mean 2% (0.16 eV) in r²SCAN+rVV10, 8% in RPBE, 5% in rev-vdW-DF2 and 2% in HSE06. Against four of tungsten's fluorides, which also lack spin–orbit coupling, r²SCAN+rVV10 overbound by a mean 7% (0.9 eV). Removal energies haven't been checked against measurements, and aren't etch rates. They can jump by several eV between coverages, with how well the hole heals. Of about 1,600 whose remaining atoms another calculation also reached, a fifth were over 10% lower with the rest in its lowest known form. RPBE's removal energies can be far below the others'. In one test each on Si, TiN and HfO₂, relaxing the slabs in RPBE at its own volume raised them by 1, 5 and 19% (up to 0.65 eV), which closed under a fifth of that difference. A second search, twice as hard and from another seed, ended over 0.05 eV a cell above or below the first in 3 of 78 plain overlayers, and in 33 of 76 rebuilt layers. Those 33 differed by a median 3% of the mean reaction energy (0.04 eV), and four by over 10%. On the same structures and one k-point, VASP differed from our DFT code by a mean 0.7% in both 173 reaction energies (0.01 eV) and 100 removal energies (0.03 eV).", "lowest_structure_in_r²SCAN+rVV10": "The added atoms lie on the surface, and break none of its back bonds.", "reaction_energies_eV (negative is downhill)": [{"reaction": "Se(surface) + H₂S(g) → S(surface) + H₂Se(g)", "mean_from_the_starting_surface": {"r²SCAN+rVV10": 0.05, "RPBE": -0.01, "rev-vdW-DF2": 0.01, "HSE06": 0.07}, "methods_on_its_sign": "too near zero to tell"}, {"reaction": "Se(surface) + 1/2 S₂(g) → S(surface) + 1/2 Se₂(g)", "mean_from_the_starting_surface": {"r²SCAN+rVV10": -0.34, "RPBE": -0.44, "rev-vdW-DF2": -0.39, "HSE06": -0.35}, "methods_on_its_sign": "they agree"}], "taking_off_an_atom": {"about": "The energy to take one atom of the surface into the gas, alone or with ligands from within 5 Å. PET-MAD-S ranked up to 12 unlike atoms that have enough within that reach, mostly with only their own and the nearest others, and DFT relaxed what the easiest of those left behind. That had no further search, so each value is an upper bound on its reaction's energy in this cell. A lone atom was taken from a modified site. Bonds and moves are net changes, since a like atom can drop into the hole. Only these products were tried.", "from_the_starting_surface": [{"leaves_as": "Se(g)", "its_unpaired_electrons_in_r²SCAN+rVV10": 2, "energy_eV": {"r²SCAN+rVV10": 5.79, "RPBE": 4.7, "rev-vdW-DF2": 5.65, "HSE06": 5.54}, "methods_on_the_sign": "they agree", "bonds_cut": {"Se–W": 3}, "atoms_tried": 1, "largest_move_of_the_rest_Å": 0.08}]}, "the_modified_layer": {"about": "All in r²SCAN+rVV10, as means over each group. For the surface's own atoms, two numbers are the values before and after the modification. Bonds are judged by distance. A back bond joins two of the starting surface's atoms, other than H and terminal groups, and counts as broken once it's 25% longer or another atom has gone into it. ICOHP (more negative for a stronger covalent bond, and not a bond energy) and the bond order ICOBI come from our DFT code's own, still provisional projection, and compare only between bonds of the same elements. Bader's charges are left out where their basins are in doubt. Löwdin's depend on the projection, and show only trends.", "added_atoms": [{"atoms": "1 S, bonded to 3 W", "height_over_those_Å": 1.5, "Bader_charge_e": -0.79, "Löwdin_charge_e": -0.17, "S–W": {"length_Å": 2.412, "ICOHP_eV": -3.74, "ICOBI": 0.65}}], "lowest_and_highest_added_atom_over_the_starting_top_Å": [-0.17, -0.17], "mean_distance_to_the_nearest_like_added_atom_Å": {"S": 13.2}, "the_surface's_atoms": [{"atoms": "3 W, bonded to 1 S of the added atoms", "rise_Å": 0.0, "Bader_charge_e": [1.18, 1.24], "change_of_Löwdin_charge_e": 0.02, "back_bonds_an_atom": {"before": 6.0, "kept": 5.0, "lost_in_the_exchange": 1.0}, "kept_back_bonds": {"to": "Se", "length_Å": [2.53, 2.53], "ICOHP_eV": [-3.37, -3.38], "ICOBI": [0.653, 0.654]}}], "broken_back_bonds_in_the_cell": 0}, "levels_eV": {"about": "The edges are the highest filled and lowest empty levels on the mesh, from the vacuum over the top face.", "edges": {"r²SCAN+rVV10": {"before": {"whole_slab": [-5.35, -3.65]}, "after": {"whole_slab": [-5.38, -3.69]}}, "HSE06": {"before": {"whole_slab": [-5.48, -3.44]}, "after": {"whole_slab": [-5.52, -3.49]}}}, "rise_of_the_vacuum_level_over_the_held_atoms'_potential": {"r²SCAN+rVV10": 0.04, "RPBE": 0.04, "rev-vdW-DF2": 0.04, "HSE06": 0.04}}, "other_structures": {"others_that_r²SCAN+rVV10_relaxed_to_within_0.01_to_0.2_eV_a_cell": 0}, "structure": {"about": "Relaxed in r²SCAN+rVV10, in Cartesian Å, and without its 0 deepest atoms.", "cell": [[13.2, 0.0, 0.0], [-6.6, 11.431, 0.0], [0.0, 0.0, 23.0]], "added": ["S 1.65 0.95 5.17"], "others": ["Se 6.60 3.81 5.33", "Se 9.90 3.81 5.33", "Se 8.25 6.67 5.33", "Se 4.94 0.95 5.33", "Se 6.61 9.54 5.33", "Se 8.25 0.95 5.33", "Se 4.95 6.67 5.33", "Se 11.56 0.95 5.33", "Se -3.30 9.54 5.33", "Se 3.29 3.80 5.33", "Se 0.01 3.80 5.33", "Se -1.65 6.67 5.33", "Se 3.30 9.53 5.33", "Se 1.65 6.67 5.33", "Se 0.00 9.53 5.33", "W 9.90 1.91 3.67", "W 6.60 1.91 3.67", "W 6.60 7.62 3.67", "W -3.30 7.62 3.67", "W 4.95 4.76 3.67", "W -1.65 4.76 3.67", "W 3.30 7.62 3.67", "W 1.65 10.48 3.67", "W 8.25 4.76 3.67", "W 0.00 7.62 3.67", "W 1.65 4.76 3.67", "W 4.95 10.48 3.67", "W -1.65 10.48 3.67", "W -4.95 10.50 3.67", "W 3.29 1.90 3.67", "W 0.02 1.90 3.67", "Se 8.25 0.95 2.00", "Se 8.25 6.67 2.00", "Se 6.60 3.81 2.00", "Se 4.95 6.67 2.00", "Se 9.90 3.81 2.00", "Se 3.30 9.53 2.00", "Se -1.65 6.67 2.00", "Se 0.00 9.53 2.00", "Se 3.30 3.81 2.00", "Se 1.65 6.67 2.00", "Se -3.30 9.53 2.00", "Se 11.55 0.95 2.00", "Se 6.60 9.53 2.00", "Se 4.95 0.95 2.00", "Se 0.00 3.81 2.00", "Se 1.65 0.95 2.00"]}, "run_times": ["r²SCAN+rVV10 relaxation of the starting surface in our DFT code, with other functionals' single points (48 atoms): 1,928 s on 16 vCPUs (AMD EPYC 9755).", "r²SCAN+rVV10 relaxations of a gas in our DFT code, with other functionals' single points, 5 runs (1 to 3 atoms): 191 to 1,272 s each on 8 vCPUs (AMD EPYC, AMD EPYC 9755).", "relaxations with the treatment undone, on the learned potential PET-MAD-S (1.6): 53 s on 16 vCPUs (AMD EPYC 9755).", "r²SCAN+rVV10 relaxations of the surfaces that products leave behind, in our DFT code, with other functionals' single points (47 atoms): 2,193 s on 16 vCPUs (AMD EPYC 9755).", "HSE06 single points in our DFT code, from r²SCAN+rVV10's states, 2 runs (47 to 48 atoms): 55 to 90 s each on one H100.", "basin hopping on the learned potential PET-MAD-S (1.6), 2 runs (48 atoms): 1,613 to 2,038 s each on 16 vCPUs (AMD EPYC 9755).", "r²SCAN+rVV10 relaxations of a coverage's candidates in our DFT code, with other functionals' single points (48 atoms): 1,770 s on 16 vCPUs (AMD EPYC 9755).", "relaxations with a learned potential, and not DFT (48 atoms): 1 s on one shared H100.", "a look for atoms to remove, on the learned potential PET-MAD-S (1.6): 1 s on 16 vCPUs (AMD EPYC 9755)."]}